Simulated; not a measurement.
{"formula": "Sc4RuPt3", "space_group": "P4/mmm", "property": "orbital make-up of the electronic states", "method": {"name": "r²SCAN, with Löwdin's projections of the states", "program": "our DFT code", "known_error": "In our tests on 61 crystals, our DFT code and VASP agreed within 0.05 eV on a centre and 1 point on a share nine times in ten, but another choice of orbitals often changes a share by 10 to 60% of itself, and typically moves a centre by 0.1 eV, or by 0.3 for an early metal's d and 0.7 for a metal's p."}, "notes": ["Our DFT code projects the states on free atoms' orbitals, made orthogonal by Löwdin's method, and our own script averages over energy, so counts and shares are approximate.", "A shell's centre is the mean energy of the middle 80% of its filled states, over all its element's atoms, and its marks are the means around their 10% and 90% points. Its count includes its share of the bonds, so a formally empty shell has one too.", "Energies are from the Fermi level, and states are counted down to −12 eV, or −17 for Sc 3d. A shell may have gaps between its marks, so its centre is a mean and needn't be a level. Weight in a distant band can pull a mark far out, and the centre too.", "Densities of states are of both spins, and are converged to about 5%, except beside narrow peaks and in dips. Those at the Fermi level are averaged over about 0.1 eV, so beside a steep edge they take in its tail.", "The rest of the states lies in shells that aren't named, such as most elements' outer s, or in no orbital, as between the atoms. Most metals' empty p shells aren't projected on, so their neighbours' counts and shares take in part of that weight.", "The d shell of Sc is wide enough to take in part of the neighbours' states, so its weight in the filled states and at the Fermi level can be too high.", "These states are calculated without spin–orbit coupling, which would split Pt 5d."], "structure": {"cell": {"a": 3.278, "c": 12.878}, "sites": [["Sc", "2g", 0, 0, 0.1186], ["Sc", "2g", 0, 0, 0.3731], ["Ru", "1c", 0.5, 0.5, 0], ["Pt", "1d", 0.5, 0.5, 0.5], ["Pt", "2h", 0.5, 0.5, 0.2486]], "relaxed_in": "r²SCAN", "starting_structure": "a calculated one from the Alexandria database"}, "values": {"filled_shells": {"Sc 3d": {"electrons_per_atom": 1.8, "centre_eV": -2.83, "lower_mark_eV": -5.1, "upper_mark_eV": -0.6}, "Ru 4d": {"electrons_per_atom": 7.5, "centre_eV": -2.11, "lower_mark_eV": -3.5, "upper_mark_eV": -1.2}, "Pt 5d": {"electrons_per_atom": 9.0, "centre_eV": -3.87, "lower_mark_eV": -5.0, "upper_mark_eV": -2.4}}, "states_at_the_fermi_level_per_eV_per_atom": 0.46, "mean_states_per_eV_per_atom_in_ranges_from_the_fermi_level": {"−1.5 to 0 eV": 0.53, "−0.3 to 0 eV": 0.48, "0 to 0.3 eV": 0.48, "0 to 1.5 eV": 0.8}, "shares_at_the_fermi_level_percent": {"Sc 3d": 40, "Pt 5d": 23, "Ru 4d": 9, "the rest": 28}, "states_at_the_fermi_level_per_eV_per_atom_of_its_element": {"Sc 3d": 0.37, "Ru 4d": 0.32, "Pt 5d": 0.29}}, "ground_state": {"method": "r²SCAN", "program": "our DFT code", "energy_above_hull_meV_per_atom": 16, "magnetic_order": "none"}, "notes_on_the_results": {"notes": ["Within 1.5 eV of the Fermi level the density of states, per eV and atom and averaged over about 0.1 eV, is highest (1.42) at the upper end of that range. Within 1.5 eV of the Fermi level it is lowest (0.26) at −0.50 eV."]}, "run_times": {"this_property": ["Our DFT code, r²SCAN single point with density of states (8 atoms, 363 k-points, 2,000-point k-mesh for the density of states): 43 s on 4 vCPUs (AMD EPYC)."]}}